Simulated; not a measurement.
{"formula": "Ca4Au3Bi", "space_group": "I4/mmm", "property": "Mössbauer parameters", "of": {"nucleus": "197Au"}, "method": {"name": "r²SCAN", "program": "dft", "known_error": "Those of linear gold(I) were 11 to 38% too small, and those of square-planar gold(III) up to 1.9 mm/s off, most of all where the measured one is near zero."}, "notes": ["Spin–orbit coupling is left out, which can move the gradients at and beside Au and Bi. In our tests it moved some heavy elements' by next to nothing, and Bi's in Bi₂Se₃ by over half.", "The line was fitted to shifts from −1.47 to +2.45 mm/s, so one outside that range may be further off."], "caution": "Some of these results are doubtful; see the notes after them.", "values": {"sites": {"Au1": {"isomer_shift_mm_per_s": null, "quadrupole_splitting_mm_per_s": 0.01}, "Au2": {"isomer_shift_mm_per_s": null, "quadrupole_splitting_mm_per_s": 1.15, "Vzz_1e21_V_per_m2": 10.9, "asymmetry": 0, "Vzz_axis": "along c"}}}, "structure": {"cell": {"a": 5.273, "c": 14.537}, "sites": [["Ca", "8g", 0, 0.5, 0.1302], ["Au", "2a", 0, 0, 0], ["Au", "4e", 0, 0, 0.2451], ["Bi", "2b", 0, 0, 0.5]], "relaxed_in": "r²SCAN", "starting_structure": "a calculated one from the Alexandria database"}, "ground_state": {"method": "r²SCAN", "program": "dft", "energy_above_hull_meV_per_atom": 62, "magnetic_order": "none"}, "notes_on_the_results": {"notes": ["The parameters are for atoms at rest. Velocities are for the γ ray of 77.3 keV. The splitting has the sign of eQVzz, for the ground level's tabulated quadrupole moment Q of +547 mb (Stone, IAEA, INDC(NDS)-0833, 2021). A site's number counts its element's sites in the structure's order.", "At Au1 the isomer shift comes out as +6.72 mm/s.", "At Au1, a coarser mesh of k-points changes the quadrupole splitting by 0.01 mm/s.", "So its gradient, in 10²¹ V/m², isn't given as a value: Vzz = +0.097 along c (towards a neighbouring Au) and η = 0.", "At Au2 the isomer shift comes out as +6.22 mm/s.", "By Löwdin's projections in the DFT code, Au1's d orbitals hold 9.77 electrons, and dxy + dx²−y² − (dxz + dyz)/2 − dz² is +0.01, with z along the axis of Vzz; Au2's d orbitals hold 9.71 electrons, and dxy + dx²−y² − (dxz + dyz)/2 − dz² is −0.01, with z along the axis of Vzz. These counts move charge from anions to cations, so they compare only between sites with like neighbours, and to about 0.03 electron. A positive imbalance makes Vzz more positive, but uneven p orbitals, which aren't counted, often outweigh it.", "The isomer shift is against a source in Pt, from the density at the nucleus by a straight line that is fitted to the measured shifts of 12 sites. It misses those by nearly a fifth of their range, so the shift isn't given as a value."]}, "run_times": {"this_property": ["r²SCAN single point with electric field gradients (8 atoms, 1,944 k-points): 98 s on 4 vCPUs (Intel Xeon).", "r²SCAN single point with electric field gradients on a coarser k-mesh as a check (8 atoms, 864 k-points): 66 s on 4 vCPUs (Intel Xeon).", "r²SCAN single point (8 atoms, 512 k-points): 23 s on 4 vCPUs (AMD EPYC).", "Together these used 12 vCPU-minutes."]}}